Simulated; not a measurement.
{"formula": "CoSb2F8", "space_group": "C2/m", "property": "lattice thermal conductivity", "of": {"temperature_K": 300}, "method": {"name": "harmonic phonons by finite displacements in r²SCAN+U+rVV10", "program": "Our DFT code for the forces and phonopy 4.13 for the interpolation, with our own scripts for the force constants and sums", "known_error": "In our tests of r²SCAN, 11 of 136 crystals with a measured structure had an imaginary mode, and in 7 crystals whose lowest mode was at 20i to 73i cm⁻¹, VASP's lay within 9 cm⁻¹ of it."}, "notes": ["Wavevectors q are in the reciprocal axes of the conventional cell.", "The values leave out spin–orbit coupling.", "The remaining notes are on the crystal's structure and ground state.", "In our tests on five chlorides and bromides, the gap in r²SCAN with a U was up to 1.5 eV too narrow. We have tested no fluoride, whose gap may be several eV too narrow.", "r²SCAN+U+rVV10 can choose the wrong magnetic order, or give one to a crystal that really has none."], "caution": "Some of these results are doubtful; see the notes after them.", "structure": {"cell": {"a": 14.966, "b": 5.107, "c": 4.907, "beta": 102.97}, "sites": [["Co", "2a", 0, 0, 0], ["Sb", "4i", 0.1806, 0, 0.7456], ["F", "4i", 0.0762, 0, 0.3829], ["F", "4i", 0.2449, 0, 0.169], ["F", "8j", 0.0957, 0.242, 0.8735]], "relaxed_in": "r²SCAN+U+rVV10 (U = 2.3 eV on Co)", "starting_structure": "a calculated one from the Alexandria database"}, "values": {"conductivity_W_per_m_K": null}, "ground_state": {"method": "r²SCAN+U+rVV10", "program": "our DFT code", "energy_above_hull_meV_per_atom": 108, "magnetic_order": "ferromagnetic", "kind_of_order_is_decided_in_this_method": false}, "notes_on_the_results": {"notes": ["No conductivity was calculated, since the Boltzmann equation needs every phonon to be real.", "There are imaginary modes at 5 of the 6 wavevectors that were calculated. The lowest calculated mode is 69i cm⁻¹ at q = (1, 0, 1/2). It has 100% of its kinetic energy on F. F moves furthest. So the crystal would distort at 0 K, unless zero-point motion prevents it. Heat can make such a structure stable, which harmonic phonons can't show.", "The remaining notes are on the crystal's structure and ground state.", "The magnetic order is undecided, since the lowest states are too close to rank with confidence.", "The gap depends on the order: in r²SCAN+U+rVV10 and on the same k-points, another state, with opposed spins and no net moment, has a gap that is 0.15 eV wider."]}, "run_times": {"this_property": ["Our DFT code, r²SCAN+U+rVV10 single point (11 atoms, 72 k-points, spin-polarised): 19 s on 4 vCPUs (AMD EPYC).", "Our DFT code, r²SCAN+U+rVV10 single point, 91 runs (spin-polarised): from 9 s (11 atoms, 72 k-points) to 73 s (22 atoms, 36 k-points) on 16 vCPUs, summing to 41 min.", "Our DFT code, PBEsol+U single point, 4 runs (11 atoms, spin-polarised): from 8 s (24 k-points, light settings) to 14 s (60 k-points) on 4 vCPUs (Intel Xeon), summing to 43 s.", "Our DFT code, PBEsol+U search for the lowest filling of the orbitals, 2 runs (11 atoms, 15 k-points, spin-polarised, light settings): 8 to 55 s each on 4 vCPUs (Intel Xeon).", "Our DFT code, PBEsol+U relaxation, 2 runs (11 atoms, spin-polarised): 12 s (192 k-points, 2 steps) and 13 s (60 k-points, 10 steps) on 16 vCPUs (AMD EPYC).", "Our DFT code, PBEsol+U single point with band energies, 3 runs (11 atoms, 192 k-points, spin-polarised): from 9 s (bands at 26 k-points) to 12 s (bands at 107 k-points) on 16 vCPUs (AMD EPYC), summing to 31 s.", "Our DFT code, PBEsol+U DFPT permittivity and Born charges with their ground state (11 atoms, 60 k-points, further k-points of its own for the field's response, spin-polarised): 50 s on 16 vCPUs (AMD EPYC).", "phonopy, phonon spectrum and thermal properties from given force constants (11 atoms): 5 s on 4 vCPUs (AMD EPYC).", "phonopy, phonon density of states from given force constants (11 atoms): 3 s on 4 vCPUs (AMD EPYC).", "Together these used 12 vCPU-hours."]}}